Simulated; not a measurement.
{"formula": "YAlGe", "space_group": "Cmcm", "property": "orbital make-up of the electronic states", "method": {"name": "r²SCAN, with Löwdin's projections of the states", "program": "our DFT code", "known_error": "In our tests on 61 crystals, our DFT code and VASP agreed within 0.05 eV on a centre and 1 point on a share nine times in ten, but another choice of orbitals often changes a share by 10 to 60% of itself, and typically moves a centre by 0.1 eV, or by 0.3 for an early metal's d and 0.7 for a metal's p."}, "notes": ["Our DFT code projects the states on free atoms' orbitals, made orthogonal by Löwdin's method, and our own script averages over energy, so counts and shares are approximate.", "A shell's centre is the mean energy of the middle 80% of its filled states, over all its element's atoms, and its marks are the means around their 10% and 90% points. Its count includes its share of the bonds, so a formally empty shell has one too.", "Energies are from the Fermi level, and states are counted down to −17 eV. A shell may have gaps between its marks, so its centre is a mean and needn't be a level. Weight in a distant band can pull a mark far out, and the centre too.", "Densities of states are of both spins, and are converged to about 5%, except beside narrow peaks and in dips. Those at the Fermi level are averaged over about 0.1 eV, so beside a steep edge they take in its tail.", "The rest of the states lies in shells that aren't named, such as most elements' outer s, or in no orbital, as between the atoms. Most metals' empty p shells aren't projected on, so their neighbours' counts and shares take in part of that weight.", "The d shell of Y is wide enough to take in part of the neighbours' states, so its weight in the filled states and at the Fermi level can be too high."], "caution": "The crystal's structure or ground state is in some doubt; see the notes after the results.", "values": {"filled_shells": {"Y 4d": {"electrons_per_atom": 2.2, "centre_eV": -2.36, "lower_mark_eV": -7.1, "upper_mark_eV": -0.5}, "Al 3p": {"electrons_per_atom": 2.0, "centre_eV": -3.91, "lower_mark_eV": -9.6, "upper_mark_eV": -1.2}, "Ge 4s": {"electrons_per_atom": 1.3, "centre_eV": -8.77, "lower_mark_eV": -10.6, "upper_mark_eV": -4.1}, "Ge 4p": {"electrons_per_atom": 3.0, "centre_eV": -2.95, "lower_mark_eV": -6.0, "upper_mark_eV": -0.9}}, "states_at_the_fermi_level_per_eV_per_atom": 0.26, "mean_states_per_eV_per_atom_in_ranges_from_the_fermi_level": {"−1.5 to 0 eV": 0.45, "−0.3 to 0 eV": 0.31, "0 to 0.3 eV": 0.22, "0 to 1.5 eV": 0.38}, "shares_at_the_fermi_level_percent": {"Y 4d": 47, "Ge 4p": 28, "Al 3p": 11, "Ge 4s": 2, "the rest": 11}, "states_at_the_fermi_level_per_eV_per_atom_of_its_element": {"Y 4d": 0.37, "Al 3p": 0.09, "Ge 4s": 0.017, "Ge 4p": 0.22}}, "structure": {"cell": {"a": 4.037, "b": 10.475, "c": 5.753}, "sites": [["Y", "4c", 0, 0.3105, 0.25], ["Al", "4a", 0, 0, 0], ["Ge", "4c", 0, 0.6055, 0.25]], "relaxed_in": "r²SCAN", "starting_structure": "a measured one from the Crystallography Open Database"}, "ground_state": {"method": "r²SCAN", "program": "our DFT code", "energy_above_hull_meV_per_atom": 0, "magnetic_order": "none"}, "notes_on_the_results": {"notes": ["Within 1.5 eV of the Fermi level the density of states, per eV and atom and averaged over about 0.1 eV, is highest (0.73) at −1.45 eV. Within 1.5 eV of the Fermi level it is lowest (0.21) at +0.45 eV.", "The remaining notes are on the crystal's structure and ground state.", "Learned potentials relaxed some other structures of this formula and put them higher, and DFT didn't calculate them, so one may still be lower."]}, "run_times": {"this_property": ["Our DFT code, r²SCAN single point with density of states (6 atoms, 600 k-points, 3,468-point k-mesh for the density of states): 23 s on 16 vCPUs (AMD EPYC)."]}}